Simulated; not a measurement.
{"formula": "K3Ce3ThSe8", "space_group": "R-3m", "property": "relaxed structure and formation energy", "method": {"name": "r²SCAN+rVV10", "program": "our DFT code"}, "notes": ["A learned potential took the relaxation's first steps, and DFT finished it. No distortion of lower symmetry was looked for, except any that an order of spins or orbitals brings, so the crystal may be unstable against one.", "The values with spin–orbit coupling rest on a further run, with no atom moved and the spins started along c. All the others leave it out. In our tests on ThN and ThTe, the coupling raised the formation energy by 0.01 eV per atom in our DFT code, but by 0.06 and 0.03 in VASP.", "The hull is built from a list of measured and predicted phases of these elements, in the same method. Most of those were relaxed by a learned potential and then loosely by DFT, which in a few left the potential's cell as it was.", "In our tests the cohesive energies of Th to Cm missed by up to 1 eV per atom.", "A label such as Se1 counts that element's sites, in the structure's order.", "The formation energy is relative to bcc K, fcc Ce, fcc Th and trigonal Se.", "Our list of phases has no other structure of this formula, so none was compared.", "r²SCAN leaves the 4f electron of trivalent Ce at the Fermi level, which can make an insulator a metal. A partly filled 4f shell has several states in r²SCAN, and a calculation can end in one that is up to 0.1 eV per atom above the lowest.", "Thorium has no stable isotope, so this crystal is radioactive.", "r²SCAN+rVV10 can choose the wrong magnetic order, or give one to a crystal that really has none.", "The moment on Ce is the spin alone, without the orbital moment, which opposes the spin and is usually larger."], "caution": "Some of these results are doubtful; see the notes after them.", "values": {"formation_energy_eV_per_atom": -2.005, "energy_above_hull_meV_per_atom": 24, "cohesive_energy_eV_per_atom": 4.92, "band_gap_eV": 0.96, "gap_is_direct": true, "least_direct_gap_eV": 0.96, "density_g_per_cm3": 4.68, "volume_Å3_per_atom": 33.13, "magnetic_order": "ferrimagnetic", "kind_of_order_is_decided_in_this_method": false, "net_moment_μB_per_formula_unit": 1.0, "formation_energy_with_spin_orbit_eV_per_atom": -2.003, "band_gap_with_spin_orbit_eV": 0.89, "dimensions_of_bonding": 3, "is_polar": false, "nearest_neighbours_Å": {"Th–Se": 2.92, "Ce–Se": 2.98, "K–Se": 3.32}, "neighbours": {"K": "6 Se (2 at 3.32 and 4 at 3.33 Å) [KSe₆ octahedron, angles 80 to 100°]", "Ce": "6 Se (2 at 2.98 and 4 at 2.99 Å) [CeSe₆ octahedron, angles 84 to 96°]", "Th": "6 Se at 2.92 Å [ThSe₆ octahedron, angles 87 to 93°]", "Se1": "3 Ce at 2.98 Å and 3 K at 3.32 Å", "Se2": "1 Th at 2.92 Å, 2 Ce at 2.99 Å and 2 K at 3.33 Å"}, "lowest_mixture_of_other_formulas": [{"formula": "KCeSe2", "space_group": "R-3m", "share_of_atoms": 0.8, "formation_energy_eV_per_atom": -2.028, "structure_is_by_analogy": true}, {"formula": "ThSe2", "space_group": "Pnma", "share_of_atoms": 0.2, "formation_energy_eV_per_atom": -2.036, "structure_is_from": "the Materials Project"}], "energy_above_that_mixture_meV_per_atom": 24}, "structure": {"cell": {"a": 8.694, "c": 22.773}, "sites": [["K", "9d", 0.5, 0, 0.5], ["Ce", "9e", 0.5, 0, 0], ["Th", "3a", 0, 0, 0], ["Se", "6c", 0, 0, 0.2624], ["Se", "18h", 0.1631, 0.8369, 0.0695]], "relaxed_in": "r²SCAN+rVV10", "before_relaxation": {"source": "a calculated one from the Alexandria database", "space_group": "R-3m", "cell": {"a": 8.721, "c": 23.281}, "sites": [["K", "9d", 0.5, 0, 0.5], ["Ce", "9e", 0.5, 0, 0], ["Th", "3a", 0, 0, 0], ["Se", "6c", 0, 0, 0.264], ["Se", "18h", 0.1636, 0.8364, 0.0679]]}}, "notes_on_the_results": {"notes": ["A run with spin–orbit coupling can settle in several states, so it was started both afresh and from the saved density of a run without the coupling. The start from the density gives the values with the coupling, since it ended 20 meV per Ce atom below the fresh start, which had a gap of 0.88 eV. These starts can't rule out a still lower state. Each run that read the density was on our DFT code, and its time includes a repeat of the run that saved it.", "The lowest orders that were compared lie within 1 meV per magnetic atom of each other, so in this method the crystal would order only below about 10 K, if at all, unless other pairs of spins couple more strongly.", "Through its 6 Se, Ce shares edges with 4 Ce and 2 Th. Through its 6 Se, Th shares edges with 6 Ce. That count leaves out K.", "The magnetic order is undecided, since the lowest states are too close to rank with confidence.", "The band gap is direct, at the zone-boundary point k = (0.5, 0, 0.5). Both edges of the gap belong to the majority spin. The valence bands are as high at the zone-boundary point k = (0, 0.5, 1), to within 0.01 eV. Here k is in the reciprocal axes of the conventional cell.", "Beside the open 4f shell of trivalent Ce, the gap in r²SCAN+rVV10 usually opens at the 4f levels, and one of this size was typically a third of HSE06's in our tests."], "on_the_method": {"known_error": "On compounds with a large volume per atom in our tests, it missed measured formation enthalpies by 0.06 eV per atom and volumes by 1.7% on average. Its competing phases and elements may have used any of our builds. Put on one zero, their energies agreed within 0.13 meV per atom in nine of ten, but about one magnetic run in fifty ended in another state."}}, "run_times": {"relaxation_and_ground_state": ["The learned potential PET-MAD, first guess at the structure, which DFT may not use (15 atoms): 21 s on 4 vCPUs (Intel Xeon).", "Our DFT code, r²SCAN+rVV10 single point (15 atoms, 25 k-points, spin-polarised): 2.8 min on 4 vCPUs (Intel Xeon).", "Our DFT code, r²SCAN+rVV10 single point, 9 runs (spin-polarised): from 33 s (15 atoms, 50 k-points, light settings) to 20 min (30 atoms, 54 k-points) on 16 vCPUs, summing to 32 min.", "Our DFT code, r²SCAN+rVV10 relaxation (15 atoms, 50 k-points, spin-polarised, 5 steps): 1.8 min on 16 vCPUs (AMD EPYC).", "Our DFT code, r²SCAN+rVV10 single point (15 atoms, 50 k-points, light settings): 9 s on 4 vCPUs (AMD EPYC).", "Our DFT code, r²SCAN+rVV10 single point with band energies, 3 runs (15 atoms, spin-polarised): from 60 s (3×3×3 k-mesh, bands at 15 k-points) to 3.7 min (108 k-points, bands at 16 k-points) on 16 vCPUs, summing to 6.4 min.", "Our DFT code, r²SCAN+rVV10+SOC single point with band energies (15 atoms, 3×3×3 k-mesh, bands at 15 k-points): 25 min on 16 vCPUs (Intel Xeon).", "Our DFT code, r²SCAN+rVV10+SOC single point with band energies (15 atoms, 3×3×3 k-mesh, bands at 15 k-points): 27 min on 4 vCPUs (Intel Xeon).", "Together these used 19 vCPU-hours."]}}